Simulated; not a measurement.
{"formula": "CrFe4Rh", "space_group": "F-43m", "property": "magnetic moments under pressure", "method": {"name": "r²SCAN, from cells of slightly less and more volume with the shape and atoms relaxed, at 0 K", "program": "dft", "known_error": "In our tests of r²SCAN on three strongly magnetic metals, the net moment's fall with pressure was within 12% of the measured one in two of them, but three times too small in YFe₂, and in 29 crystals whose d ln m/d ln V was 1 or more, another meta-GGA found no magnetic order in half, and typically differed by a factor of two in the rest."}, "notes": ["The remaining notes are on the crystal's structure and ground state.", "r²SCAN puts the magnetic metals Cr, Fe and Co too low in energy beside many of their compounds, so one that has been made can seem unstable, most of all where that element is among its competing phases.", "r²SCAN can give a metal moments that are too large, or that the real one lacks, and can choose the wrong order."], "structure": {"cell": {"a": 6.733}, "sites": [["Cr", "4a", 0, 0, 0], ["Fe", "16e", 0.6246, 0.6246, 0.6246], ["Rh", "4c", 0.25, 0.25, 0.25]], "relaxed_in": "r²SCAN", "starting_structure": "a calculated one from the Alexandria database"}, "values": {"log_moment_slope_with_log_volume": 0.7, "hydrostatic_bulk_modulus_GPa": 162}, "ground_state": {"method": "r²SCAN", "program": "dft", "energy_above_hull_meV_per_atom": 134, "magnetic_order": "ferrimagnetic"}, "notes_on_the_results": {"notes": ["With 2% less and more volume (steps of 0.02 in ln V), and the shape and atoms relaxed, in the same magnetic order, the pressure changes by +3.38 and −3.10 GPa, which is a bulk modulus of 162 GPa.", "The integral of the spin density's size, which is 2.68 μB per atom, changes by −1.44% when squeezed and by +1.36% when stretched, so d ln m/d ln V is 0.70. The net moment changes by −0.053 and +0.048 μB per formula unit."]}, "run_times": {"this_property": ["r²SCAN relaxation in a fixed cell, 3 runs (6 atoms, 11×11×11 k-mesh, spin-polarised, 3 steps): 13 to 14 s each on 16 vCPUs (Intel Xeon), summing to 41 s."]}}